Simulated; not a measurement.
{"formula": "SrNi4C", "space_group": "P6/mmm", "property": "Bader charges", "method": {"name": "r²SCAN, with Bader's analysis of the density", "program": "our DFT code", "known_error": "In our tests on over 100 crystals, our DFT code's and VASP's mean charges of an element differed by 0.01 e in the median, and by about 0.3 e at most, in perchlorates, where our DFT code's match a calculation with all the electrons."}, "notes": ["Sites are numbered by element in the order of the structure's list, and are given only where an element's atoms differ by 0.05 e or more.", "A Bader charge is not an oxidation state: in a salt it's usually smaller, and in an alloy it also counts how the atoms share the space.", "Our own script averages the atoms' charges, and gives any maximum of the density on a bond between two like atoms of a non-metal or metalloid to those atoms.", "Electrons between the atoms, as in an electride, count as an atom's unless the density has a maximum there."], "caution": "The crystal's structure or ground state is in some doubt; see the notes after the results.", "structure": {"cell": {"a": 5.143, "c": 6.643}, "sites": [["Sr", "1a", 0, 0, 0], ["Sr", "1b", 0, 0, 0.5], ["Ni", "2c", "1/3", "2/3", 0], ["Ni", "6i", 0.5, 0, 0.3075], ["C", "2d", "1/3", "2/3", 0.5]], "relaxed_in": "r²SCAN", "starting_structure": "a calculated one, made by putting other elements into a structure from the Materials Project or the Crystallography Open Database and relaxing it with the learned potential PET-OMat"}, "values": {"mean_charges_e": {"Sr": 1.27, "Ni": -0.07, "C": -1.0}, "charges_of_unlike_sites_e": {"Ni1": -0.28, "Ni2": 0.0}, "mean_basin_volumes_Å3": {"Sr": 15.8, "Ni": 12.9, "C": 8.6}}, "ground_state": {"method": "r²SCAN", "program": "our DFT code", "energy_above_hull_meV_per_atom": 75, "magnetic_order": "antiferromagnetic"}, "notes_on_the_results": {"notes": ["The remaining notes are on the crystal's structure and ground state.", "DFT often gives a metal weak moments that the real one lacks, so this one's may not be real."]}, "run_times": {"this_property": ["Our DFT code, r²SCAN single point with Bader charges (24 atoms, 400 k-points, spin-polarised): 47 s on 16 vCPUs (AMD EPYC)."]}}